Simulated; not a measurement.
{"formula": "VNiP", "space_group": "P-62m", "property": "magnetocrystalline anisotropy and orbital moments", "method": {"name": "r²SCAN with spin–orbit coupling, in the projected form, by second variation, summed by tetrahedra, without the spins' canting", "program": "dft", "known_error": "On 20 ferromagnetic metals in our tests, given their measured structures and orders, it had the measured easy direction for 16 and the anisotropy constant within a factor of two for 10, but another order can reverse its sign. r²SCAN has no unique form for spins that can tilt. On 60 random magnets with small cells, in the DFT code but with smearing, older PAW data and coarser k-meshes, the spin–orbit part in its multicollinear form, which we trust less, differed from the projected form's by a median of 21%, and had the other sign for 6."}, "notes": ["The anisotropy is for 0 K, and includes the dipolar energy. We haven't tested the orbital moments against measurements.", "An element's sites are numbered as they come in the structure.", "The remaining notes are on the crystal's structure and ground state.", "r²SCAN can give a metal moments that are too large, or that the real one lacks, and can choose the wrong order."], "caution": "The crystal's structure or ground state is in some doubt; see the notes after the results.", "structure": {"cell": {"a": 5.837, "c": 3.576}, "sites": [["V", "3f", 0.4097, 0, 0], ["Ni", "3g", 0.7449, 0, 0.5], ["P", "1a", 0, 0, 0], ["P", "2d", "1/3", "2/3", 0.5]], "relaxed_in": "r²SCAN", "starting_structure": "a calculated one from the Open Quantum Materials Database"}, "values": {"anisotropy_constant_MJ_per_m3": 0.07, "anisotropy_energy_meV_per_magnetic_atom": 0.015, "easy_axis": "[210]", "hard_axis": "c", "direction_is_clear_of_the_k_point_error": true, "orbital_moments_μB": {"spins along [210]": {"V": -0.008}, "spins along b": {"V": -0.008}}}, "ground_state": {"method": "r²SCAN", "program": "dft", "energy_above_hull_meV_per_atom": 18, "magnetic_order": "antiferromagnetic", "kind_of_order_is_decided_in_this_method": false}, "notes_on_the_results": {"notes": ["In the calculated order, spins are opposed in 2/3 of the V–V pairs at 3.06 Å and in all at 3.58 Å. The real crystal's pattern can be another.", "Spin–orbit coupling is added to the collinear state by second variation. In r²SCAN the spin moments within atomic spheres are V ±1.32 and ±1.28; P1 ±0.07 μB.", "The easiest direction is [210]. Spins along b cost 0.0154 meV per magnetic atom more, and along c, the hardest, 0.0579. The barrier between the first two is K = 0.070 MJ/m³, to within about 0.006 from the k-points and how they are summed. The order has less symmetry than the crystal, and this is for the domain whose spins are reversed by the shortest step along [110] and kept by that along b.", "In meV per magnetic atom, the energy along b less that along [210] is made of +0.0159 from spin–orbit coupling in second variation with smearing, +0.0015 from removing the smearing and −0.0020 from the dipolar fields between the atoms (without a sample's shape). Half the change in each element's spin–orbit energy is V −0.0086, Ni +0.0235, P +0.0007. That splits what two elements cause together equally between them, and would add up to the first part if second order were exact.", "Orbital moments are means over a site's atoms, projected on orthogonalised (Löwdin) atomic orbitals, in second variation, and positive where parallel to the atom's spin.", "The dipolar part is summed over the spin density of the run without spin–orbit coupling. It leaves out each atom's field on itself, taking an atom to be all the points that lie nearest to it.", "In its projected form, r²SCAN sees the spin density only along the direction that is being tested, so a tilt of the spins away from that direction has no exchange field. Symmetry lets the spins cant when they lie along some of these directions. The projected form leaves out the energy of that canting, which can exceed the whole anisotropy, and reverse its sign.", "The finest k-mesh has 2,048 points. The directions' energies are summed on it by tetrahedra, which have no smearing but converge more slowly with the k-mesh. The density, the spin and orbital moments and the elements' shares have a Gaussian smearing of 0.1 eV. The PAW data and the cutoff, of 528 eV, are the defaults of the DFT code.", "The remaining notes are on the crystal's structure and ground state.", "The crystal lies 18 meV per atom above another structure of this formula, one from the Materials Project in space group Pnma.", "The magnetic order is undecided, since the lowest states are too close to rank with confidence.", "In its magnetic order, a distortion shifts atoms by up to 0.03 Å, which is averaged out in the structure that is given."]}, "run_times": {"this_property": ["r²SCAN single point (18 atoms, 256 k-points, spin-polarised): 44 s on 8 vCPUs (Intel Xeon).", "NumPy and SciPy, dipolar sum over the spin density: 7 s on 8 vCPUs (Intel Xeon).", "r²SCAN single point with force-theorem magnetic anisotropy, continued from the converged state (18 atoms, 256 k-points, 2,048-point k-mesh for the non-self-consistent bands, spin-polarised): 8.3 min on 8 vCPUs (Intel Xeon).", "Together these used 73 vCPU-minutes."]}}